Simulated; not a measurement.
{"formula": "RbNaSn2Br6", "space_group": "R3", "property": "refractive index and optical absorption", "method": {"name": "r²SCAN+rVV10 by independent particles, moved to HSE06's gap, without excitons, local fields, phonons or spin–orbit coupling", "program": "dft", "known_error": "In our tests on 54 crystals with direct gaps over 1.2 eV, it missed the refractive index measured below the gap by 3% on average, while Abbe numbers were about a quarter too high, and absorption near the edge was often only half the measured."}, "notes": ["The onsets share the error of HSE06's gap. In our tests on 31 oxides and halides of Zn, Cd, Ga, In, Ge, Sn or Sb, HSE06's gap was nearly always narrower than the measured one, by 0.55 eV on average.", "If this is a halide perovskite, its gap with the coupling is far too narrow: in our tests by 0.5 eV with germanium, and in static cubic cells by 1.1 to 2.1 with tin and 1.5 with lead.", "Coordinates of k are in the reciprocal axes of the conventional cell.", "The remaining notes are on the crystal's structure and ground state.", "The gap of a halide in r²SCAN+rVV10 is typically 25 to 35% too narrow, by our tests.", "With spin–orbit coupling a gap in r²SCAN+rVV10 is usually too narrow, so it needn't be nearer the real one than the gap without."], "caution": "Some of these results are doubtful; see the notes after them.", "structure": {"cell": {"a": 7.646, "c": 20.993}, "sites": [["Rb", "3a", 0, 0, 0], ["Na", "3a", 0, 0, 0.4846], ["Sn", "3a", 0, 0, 0.2863], ["Sn", "3a", 0, 0, 0.7971], ["Br", "9b", 0.0036, 0.592, 0.0578], ["Br", "9b", 0.0191, 0.3494, 0.8846]], "relaxed_in": "r²SCAN+rVV10", "starting_structure": "a calculated one from the Alexandria database"}, "values": {"refractive_index_at_long_wavelengths": 2.11, "electronic_permittivity": 4.43, "refractive_index_at_589_nm": 2.33, "refractive_index_at_589_nm_by_polarisation": {"across c": 2.32, "along c": 2.34}, "birefringence_at_long_wavelengths": 0.018, "birefringence_at_589_nm": 0.023, "abbe_number": null, "onset_of_direct_absorption_at_1_per_μm_eV": 2.37, "onset_above_band_gap_eV": 0.08, "onset_of_direct_absorption_at_10_per_μm_eV": 2.93, "direct_absorption_at_589_nm_per_μm": 0, "efficiency_of_an_ideal_solar_cell_0.5_μm_thick_by_direct_absorption_percent": 14.4}, "ground_state": {"method": "r²SCAN+rVV10", "program": "dft", "energy_above_hull_meV_per_atom": 64, "magnetic_order": "none"}, "notes_on_the_results": {"notes": ["Every transition is moved up by 0.36 eV, which makes the least direct gap 2.34 eV, as in HSE06. The band gap in HSE06 is 2.29 eV, and without phonons nothing is absorbed between the two.", "The transition across r²SCAN+rVV10's least direct gap, at a point near k = (0, 0, 0.15), is allowed: its Kane energy 2|p|²/m is 2.02 eV, as a mean over polarisations (3.0 across c and 0.00 along c). Another strong transition lies only 0.14 eV higher, and isn't counted.", "The polarisations' onsets lie close together: their spread, from where one reaches 1 per μm to where all do, is 0.07 eV.", "Up to 9 eV, the mean ε₂, smoothed by 0.1 eV, has peaks of 4.5 at 3.7 eV and 5.1 at 5.7 eV.", "The mean index rises by 0.2672 from 656 to 486 nm, for an Abbe number of 5.0, which doesn't count, since the crystal absorbs at or near those wavelengths.", "Sunlight (AM1.5G) offers 9.2 mA/cm² above the band gap of 2.29 eV, of which a film 500 nm thick on a mirror, with no reflection at its front, absorbs 7.9 by direct transitions. With only the radiative loss of a perfect absorber with that gap, a film's efficiency would be 14.4%.", "Spin–orbit coupling, which is left out, narrows the least direct gap by 0.28 eV, and may move the onsets by as much. The absorption at 589 nm could then be much stronger."]}, "run_times": {"this_property": ["HSE06 single point with band energies (10 atoms, 3×3×3 k-mesh, bands at 4 k-points): 29 s on 16 vCPUs (Intel Xeon).", "r²SCAN+rVV10 single point with independent-particle optics (10 atoms, 4×4×4 k-mesh, 105 bands, k·p interpolation between the k-points): 60 s on 4 vCPUs (Intel Xeon).", "r²SCAN+rVV10 single point with independent-particle optics (10 atoms, 4×4×4 k-mesh, 1 k-point for the optics, 21 empty bands): 81 s on 4 vCPUs (Intel Xeon).", "Together these used 17 vCPU-minutes."]}}